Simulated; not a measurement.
{"formula": "Na3AmCl6", "space_group": "R3", "property": "electric field gradients and quadrupole couplings", "method": {"name": "r²SCAN+rVV10", "program": "dft", "known_error": "In our tests on 74 crystals, none a known magnet or with a U, 83 quadrupole couplings lay typically 10% from the measured ones, but small ones can be far off, and in four salts with nearly degenerate d orbitals Fe's Mössbauer splittings were mostly 1.6 to 3 times too large."}, "notes": ["The gradients are for atoms at rest. Vzz is the tensor's principal value of largest size. A coupling is the size of eQVzz/h, for the isotope's tabulated quadrupole moment Q (Stone, IAEA, INDC(NDS)-0833, 2021). A site's number counts its element's sites in the structure's order.", "Spin–orbit coupling is left out, which can move the gradients at and beside Am. In our tests it moved some heavy elements' by next to nothing, and Bi's in Bi₂Se₃ by over half.", "The remaining notes are on the crystal's structure and ground state.", "Nearly all the compounds of Am from which the hull is built are copies of like elements' compounds, so a missing competing phase is likelier than usual.", "A partly filled 5f shell has several states in r²SCAN, and a calculation can end in one that is up to 0.1 eV per atom above the lowest, with another gap and another ranking of the magnetic orders. In our tests against measurement, r²SCAN bound trivalent americium too weakly, by about 0.8 eV for each Am atom, and tetravalent by 0.4. So it can make americium divalent where it really isn't.", "The ground state's moments on americium are the spins alone, without the orbital moments that spin–orbit coupling brings. In trivalent americium, the usual kind, the orbital moment cancels the spin, so americium may really have no moment.", "r²SCAN puts the filled 5f levels of americium too high and the empty ones too low, so the real gap may be much wider than r²SCAN's, as it was by 1.5 to 2 eV in our tests of three dioxides.", "The ground state's two gaps alone don't show whether spin–orbit coupling has inverted the bands.", "With spin–orbit coupling a gap in r²SCAN+rVV10 is usually too narrow, unless the bands are inverted, so it needn't be nearer the real one than the gap without.", "r²SCAN+rVV10 can choose the wrong magnetic order, or give one to a crystal that really has none."], "caution": "The crystal's structure or ground state is in some doubt; see the notes after the results.", "structure": {"cell": {"a": 6.931, "c": 18.804}, "sites": [["Na", "3a", 0, 0, 0], ["Na", "3a", 0, 0, 0.1984], ["Na", "3a", 0, 0, 0.4951], ["Am", "3a", 0, 0, 0.6925], ["Cl", "9b", 0.0306, 0.3507, 0.7655], ["Cl", "9b", 0.0305, 0.6651, 0.2658]], "relaxed_in": "r²SCAN+rVV10", "starting_structure": "a guess, made by putting other elements into another crystal's structure, with its cell estimated from like compounds, by learned potentials and a fit to DFT's volumes"}, "values": {"sites": {"Na1": {"Vzz_1e21_V_per_m2": 0.115, "asymmetry": 0.79, "isotope": "23Na", "quadrupole_coupling_size_MHz": 0.289, "highest_NQR_line_MHz": 0.159}, "Na2": {"Vzz_1e21_V_per_m2": 0.127, "asymmetry": 0.34, "isotope": "23Na", "quadrupole_coupling_size_MHz": 0.32, "highest_NQR_line_MHz": 0.163}, "Na3": {"Vzz_1e21_V_per_m2": 0.21, "asymmetry": 0.17, "isotope": "23Na", "quadrupole_coupling_size_MHz": 0.534, "highest_NQR_line_MHz": 0.268}, "Am": {"Vzz_1e21_V_per_m2": null}, "Cl1": {"Vzz_1e21_V_per_m2": 3.45, "asymmetry": 0.68, "Vzz_axis": "towards a neighbouring Am", "isotope": "35Cl", "quadrupole_coupling_size_MHz": 6.82, "highest_NQR_line_MHz": 3.66}, "Cl2": {"Vzz_1e21_V_per_m2": 3.59, "asymmetry": 0.73, "isotope": "35Cl", "quadrupole_coupling_size_MHz": 7.09, "highest_NQR_line_MHz": 3.85}}}, "ground_state": {"method": "r²SCAN+rVV10", "program": "dft", "energy_above_hull_meV_per_atom": 31, "magnetic_order": "ferromagnetic", "kind_of_order_is_decided_in_this_method": false}, "notes_on_the_results": {"notes": ["In 10²¹ V/m², Vzz comes out as +4.37 (asymmetry 0.76) at Am. That isn't given as a value, since the f shell may be partly filled, and this calculation can't be relied on for which of its orbitals are filled.", "By Löwdin's projections, Cl1's p orbital along the axis of Vzz holds 1.81 electrons, and the two across it 1.88 each on average; Cl2's p orbital along the axis of Vzz holds 1.81 electrons, and the two across it 1.89 each on average. These counts move charge from anions to cations, so they compare only between sites with like neighbours, and to about 0.03 electron. In our tests an imbalance of under 0.2 electron followed the gradient poorly.", "The gradients are those of the magnetic state, whose order, uneven filling of the orbitals or slight distortion can give a site a gradient or an asymmetry that the structure's symmetry forbids. Where it makes a site's atoms differ, the largest is given. Vzz runs from +3.05 to +3.45 at Cl1 and from +3.03 to +3.59 at Cl2. An NQR line leaves out the hyperfine field of that order, which would split it.", "The remaining notes are on the crystal's structure and ground state.", "The magnetic order is undecided, since the lowest states are too close to rank with confidence.", "A distortion to a lower symmetry strains the crystal by up to 1.3% and shifts atoms by up to 0.04 Å, which is averaged out in the structure that is given."]}, "run_times": {"this_property": ["r²SCAN+rVV10 single point with electric field gradients (10 atoms, 168 k-points, spin-polarised): 2.1 min on 16 vCPUs (Intel Xeon).", "r²SCAN+rVV10 single point (10 atoms, 168 k-points, spin-polarised): 99 s on 16 vCPUs (Intel Xeon).", "Together these used 59 vCPU-minutes."]}}